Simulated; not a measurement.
{"formula": "HfMnAs2", "space_group": "P-3m1", "property": "electric field gradients and quadrupole couplings", "method": {"name": "r²SCAN", "program": "dft", "known_error": "In our tests on 74 crystals, none a known magnet or with a U, 83 quadrupole couplings lay typically 10% from the measured ones, but small ones can be far off, and in four salts with nearly degenerate d orbitals Fe's Mössbauer splittings were mostly 1.6 to 3 times too large."}, "notes": ["The gradients are for atoms at rest. Vzz is the tensor's principal value of largest size. A coupling is the size of eQVzz/h, for the isotope's tabulated quadrupole moment Q (Stone, IAEA, INDC(NDS)-0833, 2021). A site's number counts its element's sites in the structure's order.", "Spin–orbit coupling is left out, which can move the gradients at and beside Hf. In our tests it moved some heavy elements' by next to nothing, and Bi's in Bi₂Se₃ by over half.", "The gradients are those of the magnetic state, whose order, uneven filling of the orbitals or slight distortion can give a site a gradient or an asymmetry that the structure's symmetry forbids. Where it makes a site's atoms differ, the largest is given. An NQR line leaves out the hyperfine field of that order, which would split it.", "The remaining notes are on the crystal's structure and ground state.", "r²SCAN can give a metal moments that are too large, or that the real one lacks, and can choose the wrong order."], "caution": "Some of these results are doubtful; see the notes after them.", "values": {"sites": {"Hf": {"Vzz_1e21_V_per_m2": -6.11, "asymmetry": 0.0, "isotope": "177Hf", "quadrupole_coupling_size_MHz": 498, "highest_NQR_line_MHz": 107}, "Mn": {"Vzz_1e21_V_per_m2": -1.55, "asymmetry": 0.0, "isotope": "55Mn", "quadrupole_coupling_size_MHz": 12.4, "highest_NQR_line_MHz": 3.71}, "As1": {"Vzz_1e21_V_per_m2": 1.03, "asymmetry": 0.0, "Vzz_axis": "along c", "isotope": "75As", "quadrupole_coupling_size_MHz": 7.77, "highest_NQR_line_MHz": 3.88}, "As2": {"Vzz_1e21_V_per_m2": -1.65, "asymmetry": 0.0, "Vzz_axis": "along c", "isotope": "75As", "quadrupole_coupling_size_MHz": 12.4, "highest_NQR_line_MHz": 6.21}, "As3": {"Vzz_1e21_V_per_m2": 0.78, "asymmetry": 0.0, "Vzz_axis": "along c", "isotope": "75As", "quadrupole_coupling_size_MHz": 5.87, "highest_NQR_line_MHz": 2.94}}}, "structure": {"cell": {"a": 3.758, "c": 12.424}, "sites": [["Hf", "2d", "1/3", "2/3", 0.1263], ["Mn", "2d", "1/3", "2/3", 0.3806], ["As", "1a", 0, 0, 0], ["As", "1b", 0, 0, 0.5], ["As", "2d", "1/3", "2/3", 0.7417]], "relaxed_in": "r²SCAN", "starting_structure": "a calculated one from the Open Quantum Materials Database"}, "ground_state": {"method": "r²SCAN", "program": "dft", "energy_above_hull_meV_per_atom": 31, "magnetic_order": "ferromagnetic"}, "notes_on_the_results": {"notes": ["At As2, a coarser mesh of k-points changes the gradient by 8%.", "By Löwdin's projections, As1's p orbital along the axis of Vzz holds 1.29 electrons, and the two across it 1.30 each on average; As2's p orbital along the axis of Vzz holds 1.41 electrons, and the two across it 1.37 each on average; As3's p orbital along the axis of Vzz holds 1.35 electrons, and the two across it 1.33 each on average. These counts move charge from anions to cations, so they compare only between sites with like neighbours, and to about 0.03 electron. In our tests an imbalance of under 0.2 electron followed the gradient poorly.", "At Hf and Mn, a coarser mesh of k-points may change the gradient by up to a quarter, or by 0.04 × 10²¹ V/m² where it is small.", "The remaining notes are on the crystal's structure and ground state.", "The crystal lies 31 meV per atom above another structure of this formula, one from our own calculations in space group P-3m1 too but with its atoms arranged differently."]}, "run_times": {"this_property": ["r²SCAN single point with electric field gradients, 2 runs (8 atoms, spin-polarised): 38 s (1,445 k-points) and 77 s (3,388 k-points) on 16 vCPUs (AMD EPYC).", "r²SCAN single point (8 atoms, 768 k-points, spin-polarised): 28 s on 16 vCPUs (AMD EPYC).", "Together these used 38 vCPU-minutes."]}}